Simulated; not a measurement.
{"formula": "PdO2", "space_group": "P4_2/mnm", "property": "optical response and colour of a metal", "method": {"name": "r²SCAN", "program": "dft", "known_error": "In our tests on 21 metals, its reflectance near 633 nm missed the measured one by 4 percentage points in the median, but by 19 to 28 in copper, TiN and AuAl₂, and in an earlier test by 38 in VN."}, "notes": ["The spectrum is that of independent particles, without local fields or spin–orbit coupling. The free electrons' damping isn't calculated, but taken as 0.1 eV. The transitions between bands are smeared by 0.1 eV, and their lifetimes, which would smooth peaks and dips, are left out.", "A reflectance is a flat surface's at normal incidence, and the colour is that of its mirror reflection in daylight. They and ε are means over polarisations. The film is free-standing and has that mean ε, and the sunlight is AM1.5G. The sphere is far smaller than the wavelength, and a value for a range is a mean over photon energy.", "These are the figures of the magnetic order that is given, and can change much with that order. The plasma energy and colour can be far off if the moments are false.", "The lowest plasmon is taken as the first energy at which ε₁ rises through zero with an ε₂ under 2, or under 5 if that zero is sharp. The strongest peak of energy loss can lie far higher. Over 8 eV ε₁ often grazes zero, so the plasmon can be many eV wide, and another zero could have counted. Its energy hasn't been tested against measurement.", "The remaining notes are on the crystal's structure and ground state.", "A real form can lie above another if it is made at high pressure or temperature. DFT can also misrank two forms, as r²SCAN puts rutile above anatase, and hcp Co above bcc.", "Without a U, r²SCAN can turn an insulating oxide or halide with moments into a metal.", "r²SCAN can give a metal moments that are too large, or that the real one lacks, and can choose the wrong order."], "caution": "The crystal's structure or ground state is in some doubt; see the notes after the results.", "structure": {"cell": {"a": 4.52, "c": 3.14}, "sites": [["Pd", "2a", 0, 0, 0], ["O", "4f", 0.3082, 0.3082, 0]], "relaxed_in": "r²SCAN", "starting_structure": "a calculated one from the Materials Project"}, "values": {"unscreened_plasma_energy_of_free_electrons_eV": 3.1, "least_unscreened_plasma_energy_over_polarisations_eV": 2.99, "polarisation_of_plasmon_and_onset": "none, as they are those of the mean ε", "lowest_plasmon_eV": 8.84, "interband_onset_eV": null, "reflectance_percent": {"450 nm": 38, "550 nm": 34, "633 nm": 26, "650 nm": 26}, "permittivity_at_633_nm": {"ε1": 7.4, "ε2": 4.2}, "interband_ε2": {"0.5 eV": 5.9, "0.75 eV": 2.5, "1 eV": 2.7, "1.25 eV": 5.1, "1.5 eV": 5.5, "2 eV": 4.0, "3 eV": 9.9, "5 eV": 10}, "colour_CIELAB": {"L*": 64, "a*": -7, "b*": -7, "C*": 10}, "sunlight_absorbed_by_an_opaque_piece_percent": 63, "daylight_through_a_10_nm_film_percent": 49, "width_of_hyperbolic_range_eV": 0.0, "absorption_of_a_small_sphere_in_water_um2_per_um3": {"400 to 700 nm": 9.3, "700 to 1350 nm": 11}, "mean_interband_ε2_from_800_to_2500_nm": 4.0}, "ground_state": {"method": "r²SCAN", "program": "dft", "energy_above_hull_meV_per_atom": 47, "magnetic_order": "ferromagnetic", "kind_of_order_is_decided_in_this_method": false}, "notes_on_the_results": {"notes": ["The free electrons' plasma energy is 3.10 eV (3.0 across c and 3.3 along c). The mean ε₁ first rises through zero at 1.05 eV, but with an ε₂ of 3.7 that is too damped to count as a plasmon. With such a loss a zero counts only if its width is under a fifth of its energy, and this one's width is 0.23 eV, which depends on the assumed damping. The lowest zero that is sharp, or has little loss, is the plasmon at 8.84 eV. By axis, the lowest plasmons are: none under 8 eV (a zero at 1.00 eV is too damped) across c and 1.18 eV along c.", "Up to 8 eV, the mean ε₂ of the transitions between bands has local peaks of 5.6 at 1.4 eV and 15 at 3.6 eV. It is already over 1 at 0.3 eV, the lowest energy that is looked at, so no onset is given. A clear window, in which it stays under 1 just above the plasmon, is looked for only where the plasmon lies under 5 eV.", "Between 0.5 and 5 eV, a small sphere of it in water absorbs with its most prominent peak at 1.05 eV, where its cross-section for each volume is 22 μm² per μm³ and ε is −3.5 + 2.6i for the polarisation that absorbs most. By 5 eV that cross-section has risen further, to 51. The sphere's plasmon needs ε₁ near −3.5 and a small ε₂.", "From 4.33 eV to 4.55 eV, ε₁ is negative for one polarisation and positive for another, and that is the widest of several such stretches. But to count as hyperbolic it has to be larger in size than ε₂ in both, and no such range is 0.05 eV wide. Within that stretch it comes nearest at 4.47 eV, where ε is 0.91 + 11i across c and −1.4 + 16i along c.", "The remaining notes are on the crystal's structure and ground state.", "The crystal lies 47 meV per atom above another structure of this formula, one built by analogy with a form of PtO₂, in space group Pnnm.", "The magnetic order is undecided, since the lowest states are too close to rank with confidence."]}, "run_times": {"this_property": ["r²SCAN single point with independent-particle optics (6 atoms, 1,408 k-points, 32 empty bands, spin-polarised): 15 min on 4 vCPUs (AMD EPYC 9R45)."]}}